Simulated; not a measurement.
{"formula": "PdSe4S2Br2", "space_group": "P-1", "property": "electric field gradients and quadrupole couplings", "method": {"name": "r²SCAN+rVV10", "program": "dft", "known_error": "In our tests on 74 crystals, 83 quadrupole couplings of various elements lay typically 10% from the measured ones, and within 25% four times in five, though small ones can be far off."}, "notes": ["The gradients are for atoms at rest. Vzz is the tensor's principal value of largest size. A coupling is the size of eQVzz/h, for the isotope's tabulated quadrupole moment Q (Stone, IAEA, INDC(NDS)-0833, 2021). A site's number counts its element's sites in the structure's order."], "caution": "The crystal's structure or ground state is in some doubt; see the notes after the results.", "structure": {"cell": {"a": 4.294, "b": 7.616, "c": 8.101, "alpha": 64.29, "beta": 83.46, "gamma": 83.99}, "sites": [["Pd", "1a", 0, 0, 0], ["Se", "2i", 0.1492, 0.2321, 0.4816], ["Se", "2i", 0.1811, 0.7316, 0.2736], ["S", "2i", 0.0448, 0.5115, 0.7482], ["Br", "2i", 0.3946, 0.8591, 0.8392]], "relaxed_in": "r²SCAN+rVV10", "starting_structure": "a calculated one, made by putting other elements into a structure from the Materials Project or the Crystallography Open Database and relaxing it with the learned potential PET-OMat"}, "values": {"sites": {"Pd": {"Vzz_1e21_V_per_m2": null}, "Se1": {"Vzz_1e21_V_per_m2": -67.6, "asymmetry": 0.26}, "Se2": {"Vzz_1e21_V_per_m2": -39.2, "asymmetry": 0.33}, "S": {"Vzz_1e21_V_per_m2": -27.1, "asymmetry": 0.43, "isotope": "33S", "quadrupole_coupling_size_MHz": 45.4, "highest_NQR_line_MHz": 23.4}, "Br": {"Vzz_1e21_V_per_m2": 37.9, "asymmetry": 0.06, "Vzz_axis": "towards a neighbouring Pd", "isotope": "79Br", "quadrupole_coupling_size_MHz": 283, "highest_NQR_line_MHz": 141}}}, "ground_state": {"method": "r²SCAN+rVV10", "program": "dft", "energy_above_hull_meV_per_atom": 28, "magnetic_order": "none"}, "notes_on_the_results": {"notes": ["In 10²¹ V/m², Vzz comes out as −13.5 (asymmetry 0.20) at Pd. That isn't given as a value, since it's what is left of large parts that cancel, on which our codes have disagreed.", "By Löwdin's projections, Br's p orbital along the axis of Vzz holds 1.59 electrons, and the two across it 1.91 each on average. These counts move charge from anions to cations, so they compare only between sites with like neighbours, and to about 0.03 electron. In our tests such counts followed large changes of a gradient, but not always those of about 10%.", "The remaining notes are on the crystal's structure and ground state.", "The crystal's relaxation moved far from the starting structure.", "In our tests on compounds of Rh, Ir, Pd, Pt or Au with oxygen or a halogen, so narrow a gap in r²SCAN+rVV10 was typically 45 to 65% narrower than HSE06's, which may itself be too wide."]}, "run_times": {"this_property": ["r²SCAN+rVV10 single point with electric field gradients (9 atoms, 180 k-points): 19 s on 16 vCPUs (Intel Xeon).", "r²SCAN+rVV10 single point (9 atoms, 180 k-points): 15 s on 16 vCPUs (Intel Xeon).", "Together these used 9.1 vCPU-minutes."]}}